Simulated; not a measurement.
{"formula": "NaAgCuF5", "space_group": "P-1", "property": "relaxed structure and formation energy", "method": {"name": "r²SCAN+U (U = 3 eV on Cu)", "program": "dft", "known_error": "On oxides, oxysalts and halides of mono- and divalent Cu in our tests, each left out of the fit of its elements' energies, it missed measured formation enthalpies by 0.02 eV per atom on average. Its competing phases and elements may have used any of our builds. Put on one zero, their energies agreed within 0.13 meV per atom in nine of ten, but about one magnetic run in fifty ended in another state."}, "notes": ["A learned potential took the relaxation's first steps, and DFT finished it. No distortion of lower symmetry was looked for, except any that an order of spins or orbitals brings, so the crystal may be unstable against one.", "The hull is built from a list of measured and predicted phases of these elements, in the same method. Most of those were relaxed by a learned potential and then loosely by DFT, which in a few left the potential's cell as it was.", "The energies of the metals with a U, and of O₂, F₂ and Cl₂, each have a shift that is fitted to measured formation enthalpies.", "A label such as Cu1 counts that element's sites, in the structure's order.", "The formation energy is relative to bcc Na, fcc Ag, Cu's fitted energy and F₂'s fitted energy.", "Our list of phases has no other structure of this formula, so none was compared.", "Its gap is called direct or indirect in the zone of the magnetic cell, which is twice as large as the crystal's primitive cell and folds its bands.", "r²SCAN+U can choose the wrong magnetic order, or give one to a crystal that really has none.", "Where Cu is beyond divalent, the gap and the moments can be false: r²SCAN with a U gave both to LaCuO₃, whose films are paramagnetic metals (Wang et al., arXiv:2504.07369, 2025).", "With a U, an order of the d orbitals can distort a crystal far more than it really does."], "caution": "Some of these results are doubtful; see the notes after them.", "values": {"formation_energy_eV_per_atom": -1.936, "energy_above_hull_meV_per_atom": 35, "band_gap_eV": 1.05, "gap_is_direct": false, "least_direct_gap_eV": 1.07, "density_g_per_cm3": 4.55, "volume_Å3_per_atom": 13.21, "magnetic_order": "antiferromagnetic", "kind_of_order_is_decided_in_this_method": true, "net_moment_μB_per_formula_unit": 0.0, "dimensions_of_bonding": 3, "is_polar": false, "nearest_neighbours_Å": {"Cu–F": 1.89, "Ag–F": 2.07, "Na–F": 2.27}, "neighbours": {"Na": "7 F at 2.27 to 2.77 Å", "Ag": "7 F (4 at 2.07 to 2.18 and 3 at 2.55 to 2.86 Å)", "Cu1": "6 F (2 at 1.89, 2 at 1.93 and 2 at 2.30 Å) [CuF₆ octahedron, uneven bonds, angles 76 to 104°]", "Cu2": "6 F (2 at 1.89, 2 at 1.96 and 2 at 2.15 Å) [CuF₆ octahedron, uneven bonds, angles 81 to 99°]", "F1": "1 Cu at 1.93 Å, 1 Ag at 2.18 Å and 2 Na at 2.39 and 2.51 Å", "F2 and F4": "1 Cu at 1.96 to 2.15 Å, 2 Ag (1 at 2.07 to 2.15 and 1 at 2.55 to 2.82 Å) and 1 Na at 2.39 to 2.45 Å", "F3": "2 Cu at 1.89 Å (142° apart), 1 Na at 2.77 Å and 1 Ag at 2.86 Å", "F5": "1 Ag at 2.07 Å, 2 Na at 2.27 and 2.39 Å and 1 Cu at 2.30 Å"}, "shortest_distances_of_other_pairs_Å": {"Na–Na": 3.42, "Na–Cu": 3.42, "Ag–Cu": 3.46, "Na–Ag": 3.55, "Cu–Cu": 3.57, "Ag–Ag": 3.76}, "lowest_mixture_of_other_formulas": [{"formula": "NaCuF3", "space_group": "P-1", "share_of_atoms": 0.625, "formation_energy_eV_per_atom": -2.349, "structure_is_from": "the Materials Project"}, {"formula": "AgF2", "space_group": "Pbca", "share_of_atoms": 0.375, "formation_energy_eV_per_atom": -1.342, "structure_is_from": "the Materials Project"}], "energy_above_that_mixture_meV_per_atom": 35}, "structure": {"cell": {"a": 5.552, "b": 6.129, "c": 7.138, "alpha": 107.25, "beta": 90.26, "gamma": 113.08}, "sites": [["Na", "2i", 0.3404, 0.638, 0.1669], ["Ag", "2i", 0.317, 0.6947, 0.6758], ["Cu", "1a", 0, 0, 0], ["Cu", "1b", 0, 0, 0.5], ["F", "2i", 0.0827, 0.7109, 0.9201], ["F", "2i", 0.0979, 0.7147, 0.4366], ["F", "2i", 0.1185, 0.0744, 0.7688], ["F", "2i", 0.4019, 0.2551, 0.5144], ["F", "2i", 0.4281, 0.2927, 0.1052]], "relaxed_in": "r²SCAN+U (U = 3 eV on Cu)", "before_relaxation": {"source": "a calculated one from the Alexandria database", "space_group": "C2/c", "cell": {"a": 6.449, "b": 9.664, "c": 7.629, "beta": 105.91}, "sites": [["Na", "4e", 0, 0.294, 0.25], ["Ag", "4e", 0, 0.6418, 0.25], ["Cu", "4a", 0, 0, 0], ["F", "4e", 0, 0.0551, 0.25], ["F", "8f", 0.0304, 0.1978, 0.9619], ["F", "8f", 0.1876, 0.4736, 0.4229]]}}, "notes_on_the_results": {"notes": ["The crystal's relaxation began in space group C2/c with 16 atoms in the primitive cell, and didn't keep that symmetry.", "Through its 7 F, Na shares edges with 2 Na, 4 Ag and 3 Cu, and corners with 1 Ag and 2 Cu. Through its 7 F, Ag shares edges with 4 Na, 2 Ag and 3 Cu, and corners with 1 Na and 2 Cu. Through its 6 F, Cu1 shares edges with 4 Na and 2 Ag, and corners with 2 Na, 2 Ag and 2 Cu (Cu–F–Cu 142°). Through its 6 F, Cu2 shares edges with 2 Na and 4 Ag, and corners with 2 Na, 2 Ag and 2 Cu (Cu–F–Cu 142°).", "Occupations of the d shells' natural orbitals, out of 1 for each spin, with U = 3 eV on Cu: Cu2, majority 1.00 × 2, 0.99 × 3 and minority 1.00 × 2, 0.99, 0.95, 0.21; Cu1, majority 1.00 × 2, 0.99 × 3 and minority 1.00 × 2, 0.99 × 2, 0.22.", "The electrons with a U may settle in several states, and this is the lowest that a search found in this cell. The orbitals with a U have less symmetry than the starting structure, and the atoms were free to follow.", "The crystal has moments on Ag, which has no U, and in our tests on such compounds the gap in r²SCAN+U was typically a third of HSE06's."]}, "run_times": {"relaxation_and_ground_state": ["The learned potential PET-MAD, first guess at the structure, which DFT may not use (16 atoms): 9 s on 4 vCPUs (Intel Xeon).", "r²SCAN+U single point, 3 runs (16 atoms): from 18 s (100 k-points, light settings) to 35 s (45 k-points, spin-polarised) on 4 vCPUs (Intel Xeon), summing to 76 s.", "r²SCAN+U single point, 69 runs: from 5 s (16 atoms, 100 k-points, light settings) to 3.1 min (32 atoms, 96 k-points, spin-polarised) on 16 vCPUs, summing to 41 min.", "r²SCAN+U search for the lowest filling of the orbitals, 4 runs (spin-polarised, light settings): from 71 s to 22 min (both of those: 32 atoms, 8 k-points) on 4 vCPUs (Intel Xeon), summing to 48 min.", "r²SCAN+U relaxation, 14 runs (spin-polarised): from 27 s (16 atoms, 100 k-points, 8 steps) to 6.1 min (32 atoms, 96 k-points, 7 steps) on 16 vCPUs (Intel Xeon), summing to 32 min.", "r²SCAN+U single point with band energies, 3 runs (32 atoms, 96 k-points, spin-polarised): from 1.7 min (bands at 15 k-points) to 2.5 min (bands at 117 k-points) on 16 vCPUs (Intel Xeon), summing to 6.0 min.", "Together these used 24 vCPU-hours."]}}